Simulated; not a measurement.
{"formula": "Sc2Rh5ZnSi2", "space_group": "P4/mbm", "property": "relaxed structure and formation energy", "method": {"name": "r²SCAN", "program": "dft", "known_error": "On alloys and other crystals with few anions or none in our tests, it missed measured formation enthalpies by 0.05 eV per atom and volumes by 1.5% on average. Its competing phases and elements may have used any of our builds. Put on one zero, their energies agreed within 0.13 meV per atom in nine of ten, but about one magnetic run in fifty ended in another state."}, "notes": ["A learned potential took the relaxation's first steps, and DFT finished it. No distortion of lower symmetry was looked for, except any that an order of spins or orbitals brings, so the crystal may be unstable against one.", "The hull is built from a list of measured and predicted phases of these elements, in the same method. Most of those were relaxed by a learned potential and then loosely by DFT, which in a few left the potential's cell as it was.", "In our tests the cohesive energies of 22 transition metals missed by 0.4 eV per atom on average, and a compound carries its elements' errors in proportion.", "The states at the Fermi level are averaged over about 0.1 eV.", "A label such as Rh1 counts that element's sites, in the structure's order.", "The formation energy is relative to hcp Sc (ferromagnetic in r²SCAN, unlike the real metal; the moments lower that metal by about 40 meV per Sc atom), fcc Rh, hcp Zn and diamond Si.", "Our list of phases has no other structure of this formula, so none was compared."], "structure": {"cell": {"a": 9.42, "c": 3.352}, "sites": [["Sc", "4g", 0.1722, 0.6722, 0], ["Rh", "2c", 0, 0.5, 0.5], ["Rh", "8j", 0.0705, 0.2073, 0.5], ["Zn", "2a", 0, 0, 0], ["Si", "4g", 0.3719, 0.8719, 0]], "relaxed_in": "r²SCAN", "before_relaxation": {"source": "a calculated one from the Alexandria database", "space_group": "P4/mbm", "cell": {"a": 9.48, "c": 3.387}, "sites": [["Sc", "4g", 0.1721, 0.6721, 0], ["Rh", "2c", 0, 0.5, 0.5], ["Rh", "8j", 0.07, 0.2073, 0.5], ["Zn", "2a", 0, 0, 0], ["Si", "4g", 0.3714, 0.8714, 0]]}}, "values": {"formation_energy_eV_per_atom": -0.98, "energy_above_hull_meV_per_atom": 0, "cohesive_energy_eV_per_atom": 5.59, "band_gap_eV": 0.0, "states_at_fermi_level_per_eV_per_atom": 0.18, "unenhanced_sommerfeld_coefficient_mJ_per_K2_per_mol_of_atoms": 0.42, "density_g_per_cm3": 8.11, "volume_Å3_per_atom": 14.87, "magnetic_order": "none", "dimensions_of_bonding": 3, "is_polar": false, "nearest_neighbours_Å": {"Rh–Si": 2.35, "Rh–Zn": 2.66, "Sc–Si": 2.66}, "neighbours": {"Sc": "3 Si (1 at 2.66 and 2 at 2.86 Å), 10 Rh (2 at 2.84, 4 at 2.97 and 4 at 3.05 Å) and 2 Sc at 3.35 Å", "Rh1": "4 Si at 2.39 Å, 4 Rh at 2.84 Å and 4 Sc at 2.84 Å", "Rh2": "2 Si at 2.35 Å (91° apart), 2 Zn at 2.66 Å, 4 Rh (1 at 2.84, 2 at 2.92 and 1 at 2.96 Å) and 4 Sc (2 at 2.97 and 2 at 3.05 Å)", "Zn": "8 Rh at 2.66 Å [cube]", "Si": "6 Rh (4 at 2.35 and 2 at 2.39 Å) and 3 Sc (1 at 2.66 and 2 at 2.86 Å)"}, "shortest_distances_of_other_pairs_Å": {"Zn–Zn": 3.35, "Si–Si": 3.35, "Sc–Zn": 3.49, "Zn–Si": 3.71}, "lowest_mixture_of_other_formulas": [{"formula": "ScRh4Si2", "space_group": "Pnma", "share_of_atoms": 0.42, "formation_energy_eV_per_atom": -1.029, "structure_is_from": "OQMD"}, {"formula": "Sc2Rh3Zn", "space_group": "P-3m1", "share_of_atoms": 0.24, "formation_energy_eV_per_atom": -0.936, "structure_is_from": "Alexandria"}, {"formula": "ScRhSi", "space_group": "Pnma", "share_of_atoms": 0.18, "formation_energy_eV_per_atom": -1.174, "structure_is_from": "the Materials Project"}, {"formula": "Rh4Zn3Si", "space_group": "R-3m", "share_of_atoms": 0.16, "formation_energy_eV_per_atom": -0.657, "structure_is_by_analogy": true}], "energy_above_that_mixture_meV_per_atom": -7}, "notes_on_the_results": {"notes": ["The relaxed crystal is itself among the listed phases, one from Alexandria.", "No lower state came from starting with parallel spins.", "Its electrons could fill whole bands, but these overlap the next by at least 1.79 eV."]}, "run_times": {"relaxation_and_ground_state": ["The learned potential PET-MAD, first guess at the structure, which DFT may not use (20 atoms): 12 s on 4 vCPUs (AMD EPYC).", "r²SCAN single point, 4 runs (20 atoms): from 14 s (108 k-points, light settings) to 24 s (108 k-points, spin-polarised, light settings) on 4 vCPUs (AMD EPYC), summing to 79 s.", "r²SCAN single point (20 atoms, 288 k-points): 12 s on 16 vCPUs (AMD EPYC).", "r²SCAN relaxation (20 atoms, 126 k-points, 5 steps): 15 s on 16 vCPUs (AMD EPYC).", "r²SCAN single point with band energies (20 atoms, 144 k-points, bands at 102 k-points): 19 s on 16 vCPUs (AMD EPYC).", "Together these used 18 vCPU-minutes."]}}